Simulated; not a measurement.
{"material": "amorphous NdScO₃ on 4H-SiC", "family": "amorphous insulators on GaN and silicon carbide", "design": {"channel": "4H-SiC", "host": "Sc", "guest": "Nd", "share": 0.5, "nitrogen": 0}, "what": "one periodic stack of amorphous NdScO₃ and 4H-SiC(0001), with two interfaces", "formula": "Nd19Sc19C120H24O69Si120", "method": "Quenched from the melt with the learned potential PET-MAD, and partly relaxed in r²SCAN (our DFT code) with the channel's inner planes held. The barriers use this stack's line-up, HSE06 edges for the channel, and dielectric-dependent PBE0 edges for the vibrating glass. The channel is two mirrored halves, whose backs are capped with hydrogen and face each other across a gap.", "check_against_measurements": {"summary": "Barriers for holes were compared with 18 photoemission values from three groups, mostly of simple oxides on GaN. A change of insulator within one group's values was 0.63 eV off, against 1.03 eV for predicting no change, but among the metal oxides alone it was hardly better than predicting no change. Barriers for electrons failed the same check (1.6 eV off, no better than no change), and oxynitrides, the interface's own dipole and the other properties are unchecked.", "properties": {"barrier for holes": {"bar": "missed, with an error in a change of 0.63 eV, where 0.5 was allowed and predicting no change gives 1.03", "least_change_taken_as_resolved": "0.65 eV"}}, "failed": {"barrier for electrons": "an error in a change of 1.63 eV, against a bar of 0.50 and 1.60 for predicting no change"}}, "known_limit": "Against 12 measured cases on GaN and SiC, ten of this method's conduction edges were within about 0.8 eV, as often high as low. MgO's was about 3 eV too low, and that of an oxide of Al and Ti 1.5 eV too high. So a change in the barrier for electrons between insulators was no better than predicting none. Where our DFT code holds a lanthanide's 4f shell in the core, it uses pslibrary's PAW files with an added f projector. That projector was set by agreement with VASP, so a repeat in VASP isn't wholly independent.", "caveats": ["The learned potential treated Nd as La. DFT has Nd with its 4f shell in the core, so the edges leave out any 4f levels.", "By our own rule, a cell is partly crystallised if its cations' strongest Bragg peak is over half a perfect crystal's. Glassy ones have 0.15 to 0.4 of it, and some lie between.", "The hybrid's gaps of these glasses can miss those of real films by about 2 eV either way. Silica's is 9.9 eV against a measured 8.9 (Afanas'ev and Stesmans, 2000), and MgO's barriers on GaN are 2.3 eV for holes and 0.1 for electrons, against a measured 1.2 and 2.8 (Supardan and colleagues, 2019)."], "quench_ps": 13.8, "partly_crystallised": false, "strongest_bragg_peak_of_the_cations": 0.301, "barriers_ev": {"electrons": -0.228, "holes": 2.452}, "r2scan_gap_at_one_k_point_ev": 2.083, "largest_force_left_ev_angstrom": 0.207, "structure_from_learned_potential": {"lattice_angstrom": [[9.228, 5.328, 0.0], [-9.228, 5.328, 0.0], [0.0, 0.0, 45.485]], "sites_fractional": [["Si", 0.9993, 0.5034, 0.6032], ["Si", 0.1609, 0.8361, 0.6008], ["Si", 0.9971, 0.0033, 0.6004], ["Si", 0.1658, 0.3345, 0.6027], ["Si", 0.3298, 0.6681, 0.6034], ["Si", 0.3291, 0.1667, 0.6031], ["Si", 0.4992, 0.4987, 0.6034], ["Si", 0.6651, 0.835, 0.6037], ["Si", 0.4911, 0.9954, 0.6025], ["Si", 0.6647, 0.3316, 0.6039], ["Si", 0.8316, 0.6671, 0.6033], ["Si", 0.8367, 0.1705, 0.6027], ["C", 0.1646, 0.6684, 0.5888], ["C", 0.3299, 0.002, 0.5882], ["C", 0.1658, 0.169, 0.5882], ["C", 0.333, 0.5016, 0.5897], ["C", 0.4978, 0.8322, 0.5893], ["C", 0.4988, 0.3321, 0.5894], ["C", 0.6651, 0.6673, 0.5897], ["C", 0.8294, 0.0009, 0.5883], ["C", 0.664, 0.165, 0.5899], ["C", 0.8308, 0.4996, 0.5898], ["C", 0.9938, 0.8336, 0.5878], ["C", 0.0012, 0.3378, 0.5887], ["Si", 0.1664, 0.6665, 0.5473], ["Si", 0.333, 0.0008, 0.547], ["Si", 0.1669, 0.1673, 0.5469], ["Si", 0.3334, 0.5004, 0.5477], ["Si", 0.4997, 0.8329, 0.5475], ["Si", 0.4999, 0.333, 0.5476], ["Si", 0.6664, 0.6669, 0.5477], ["Si", 0.832, 0.9999, 0.5471], ["Si", 0.6661, 0.1664, 0.5478], ["Si", 0.8327, 0.4998, 0.5476], ["Si", 0.9984, 0.8329, 0.5467], ["Si", 0.0004, 0.3344, 0.5473], ["C", 0.1667, 0.5, 0.5334], ["C", 0.3333, 0.8333, 0.5334], ["C", 0.1667, 1.0, 0.5334], ["C", 0.3333, 0.3333, 0.5334], ["C", 0.5, 0.6667, 0.5334], ["C", 0.5, 0.1667, 0.5334], ["C", 0.6667, 0.5, 0.5334], ["C", 0.8333, 0.8333, 0.5334], ["C", 0.6667, 1.0, 0.5334], ["C", 0.8333, 0.3333, 0.5334], ["C", 0.0, 0.6667, 0.5334], ["C", 0.0, 0.1667, 0.5334], ["Si", 0.1667, 0.5, 0.4918], ["Si", 0.3333, 0.8333, 0.4918], ["Si", 0.1667, 1.0, 0.4918], ["Si", 0.3333, 0.3333, 0.4918], ["Si", 0.5, 0.6667, 0.4918], ["Si", 0.5, 0.1667, 0.4918], ["Si", 0.6667, 0.5, 0.4918], ["Si", 0.8333, 0.8333, 0.4918], ["Si", 0.6667, 1.0, 0.4918], ["Si", 0.8333, 0.3333, 0.4918], ["Si", 0.0, 0.6667, 0.4918], ["Si", 0.0, 0.1667, 0.4918], ["C", 0.1667, 0.6667, 0.4779], ["C", 0.3333, 0.0, 0.4779], ["C", 0.1667, 0.1667, 0.4779], ["C", 0.3333, 0.5, 0.4779], ["C", 0.5, 0.8333, 0.4779], ["C", 0.5, 0.3333, 0.4779], ["C", 0.6667, 0.6667, 0.4779], ["C", 0.8333, 0.0, 0.4779], ["C", 0.6667, 0.1667, 0.4779], ["C", 0.8333, 0.5, 0.4779], ["C", 0.0, 0.8333, 0.4779], ["C", 0.0, 0.3333, 0.4779], ["Si", 0.1667, 0.6667, 0.4364], ["Si", 0.3333, 0.0, 0.4364], ["Si", 0.1667, 0.1667, 0.4364], ["Si", 0.3333, 0.5, 0.4364], ["Si", 0.5, 0.8333, 0.4364], ["Si", 0.5, 0.3333, 0.4364], ["Si", 0.6667, 0.6667, 0.4364], ["Si", 0.8333, 0.0, 0.4364], ["Si", 0.6667, 0.1667, 0.4364], ["Si", 0.8333, 0.5, 0.4364], ["Si", 0.0, 0.8333, 0.4364], ["Si", 0.0, 0.3333, 0.4364], ["C", 1.0, 0.5, 0.4227], ["C", 0.1667, 0.8333, 0.4227], ["C", 0.0, 0.0, 0.4227], ["C", 0.1667, 0.3333, 0.4227], ["C", 0.3333, 0.6667, 0.4227], ["C", 0.3333, 0.1667, 0.4227], ["C", 0.5, 0.5, 0.4227], ["C", 0.6667, 0.8333, 0.4227], ["C", 0.5, 1.0, 0.4227], ["C", 0.6667, 0.3333, 0.4227], ["C", 0.8333, 0.6667, 0.4227], ["C", 0.8333, 0.1667, 0.4227], ["Si", 1.0, 0.5, 0.3811], ["Si", 0.1667, 0.8333, 0.3811], ["Si", 0.0, 0.0, 0.3811], ["Si", 0.1667, 0.3333, 0.3811], ["Si", 0.3333, 0.6667, 0.3811], ["Si", 0.3333, 0.1667, 0.3811], ["Si", 0.5, 0.5, 0.3811], ["Si", 0.6667, 0.8333, 0.3811], ["Si", 0.5, 1.0, 0.3811], ["Si", 0.6667, 0.3333, 0.3811], ["Si", 0.8333, 0.6667, 0.3811], ["Si", 0.8333, 0.1667, 0.3811], ["C", 0.1667, 0.6667, 0.3672], ["C", 0.3333, 0.0, 0.3672], ["C", 0.1667, 0.1667, 0.3672], ["C", 0.3333, 0.5, 0.3672], ["C", 0.5, 0.8333, 0.3672], ["C", 0.5, 0.3333, 0.3672], ["C", 0.6667, 0.6667, 0.3672], ["C", 0.8333, 0.0, 0.3672], ["C", 0.6667, 0.1667, 0.3672], ["C", 0.8333, 0.5, 0.3672], ["C", 0.0, 0.8333, 0.3672], ["C", 0.0, 0.3333, 0.3672], ["H", 0.1667, 0.6667, 0.3437], ["H", 0.3333, 0.0, 0.3437], ["H", 0.1667, 0.1667, 0.3437], ["H", 0.3333, 0.5, 0.3437], ["H", 0.5, 0.8333, 0.3437], ["H", 0.5, 0.3333, 0.3437], ["H", 0.6667, 0.6667, 0.3437], ["H", 0.8333, 0.0, 0.3437], ["H", 0.6667, 0.1667, 0.3437], ["H", 0.8333, 0.5, 0.3437], ["H", 0.0, 0.8333, 0.3437], ["H", 0.0, 0.3333, 0.3437], ["Si", 0.0021, 0.4987, 0.9987], ["Si", 0.1719, 0.8377, 0.9974], ["Si", 0.0029, 0.0036, 0.9996], ["Si", 0.1731, 0.3362, 0.0003], ["Si", 0.3362, 0.6717, 0.0008], ["Si", 0.3389, 0.1713, 0.0007], ["Si", 0.5017, 0.5006, 0.0029], ["Si", 0.6646, 0.8351, 0.9993], ["Si", 0.5055, 0.0085, 0.9997], ["Si", 0.6687, 0.3421, 0.9997], ["Si", 0.8371, 0.672, 0.9992], ["Si", 0.8373, 0.17, 0.9979], ["C", 0.1671, 0.6688, 0.0126], ["C", 0.3358, 0.0019, 0.0133], ["C", 0.1697, 0.169, 0.014], ["C", 0.3356, 0.5041, 0.0145], ["C", 0.5014, 0.8387, 0.0139], ["C", 0.5031, 0.3358, 0.0154], ["C", 0.6699, 0.6703, 0.0137], ["C", 0.8339, 0.0023, 0.0127], ["C", 0.6726, 0.1745, 0.0126], ["C", 0.8378, 0.505, 0.013], ["C", 0.0044, 0.8366, 0.0126], ["C", 0.0035, 0.3338, 0.0131], ["Si", 0.1664, 0.6673, 0.0548], ["Si", 0.3333, 0.9997, 0.055], ["Si", 0.1668, 0.1669, 0.0554], ["Si", 0.3332, 0.5006, 0.0558], ["Si", 0.5003, 0.8345, 0.0554], ["Si", 0.5007, 0.3333, 0.0561], ["Si", 0.6678, 0.6678, 0.0554], ["Si", 0.8333, 0.0007, 0.0548], ["Si", 0.668, 0.1682, 0.0548], ["Si", 0.8342, 0.501, 0.055], ["Si", 0.001, 0.8337, 0.0547], ["Si", 0.0002, 0.333, 0.055], ["C", 0.1667, 0.5, 0.0691], ["C", 0.3333, 0.8333, 0.0691], ["C", 0.1667, 1.0, 0.0691], ["C", 0.3333, 0.3333, 0.0691], ["C", 0.5, 0.6667, 0.0691], ["C", 0.5, 0.1667, 0.0691], ["C", 0.6667, 0.5, 0.0691], ["C", 0.8333, 0.8333, 0.0691], ["C", 0.6667, 1.0, 0.0691], ["C", 0.8333, 0.3333, 0.0691], ["C", 0.0, 0.6667, 0.0691], ["C", 0.0, 0.1667, 0.0691], ["Si", 0.1667, 0.5, 0.1107], ["Si", 0.3333, 0.8333, 0.1107], ["Si", 0.1667, 1.0, 0.1107], ["Si", 0.3333, 0.3333, 0.1107], ["Si", 0.5, 0.6667, 0.1107], ["Si", 0.5, 0.1667, 0.1107], ["Si", 0.6667, 0.5, 0.1107], ["Si", 0.8333, 0.8333, 0.1107], ["Si", 0.6667, 1.0, 0.1107], ["Si", 0.8333, 0.3333, 0.1107], ["Si", 0.0, 0.6667, 0.1107], ["Si", 0.0, 0.1667, 0.1107], ["C", 0.1667, 0.6667, 0.1246], ["C", 0.3333, 0.0, 0.1246], ["C", 0.1667, 0.1667, 0.1246], ["C", 0.3333, 0.5, 0.1246], ["C", 0.5, 0.8333, 0.1246], ["C", 0.5, 0.3333, 0.1246], ["C", 0.6667, 0.6667, 0.1246], ["C", 0.8333, 0.0, 0.1246], ["C", 0.6667, 0.1667, 0.1246], ["C", 0.8333, 0.5, 0.1246], ["C", 0.0, 0.8333, 0.1246], ["C", 0.0, 0.3333, 0.1246], ["Si", 0.1667, 0.6667, 0.1661], ["Si", 0.3333, 0.0, 0.1661], ["Si", 0.1667, 0.1667, 0.1661], ["Si", 0.3333, 0.5, 0.1661], ["Si", 0.5, 0.8333, 0.1661], ["Si", 0.5, 0.3333, 0.1661], ["Si", 0.6667, 0.6667, 0.1661], ["Si", 0.8333, 0.0, 0.1661], ["Si", 0.6667, 0.1667, 0.1661], ["Si", 0.8333, 0.5, 0.1661], ["Si", 0.0, 0.8333, 0.1661], ["Si", 0.0, 0.3333, 0.1661], ["C", 1.0, 0.5, 0.1798], ["C", 0.1667, 0.8333, 0.1798], ["C", 0.0, 0.0, 0.1798], ["C", 0.1667, 0.3333, 0.1798], ["C", 0.3333, 0.6667, 0.1798], ["C", 0.3333, 0.1667, 0.1798], ["C", 0.5, 0.5, 0.1798], ["C", 0.6667, 0.8333, 0.1798], ["C", 0.5, 1.0, 0.1798], ["C", 0.6667, 0.3333, 0.1798], ["C", 0.8333, 0.6667, 0.1798], ["C", 0.8333, 0.1667, 0.1798], ["Si", 1.0, 0.5, 0.2214], ["Si", 0.1667, 0.8333, 0.2214], ["Si", 0.0, 0.0, 0.2214], ["Si", 0.1667, 0.3333, 0.2214], ["Si", 0.3333, 0.6667, 0.2214], ["Si", 0.3333, 0.1667, 0.2214], ["Si", 0.5, 0.5, 0.2214], ["Si", 0.6667, 0.8333, 0.2214], ["Si", 0.5, 1.0, 0.2214], ["Si", 0.6667, 0.3333, 0.2214], ["Si", 0.8333, 0.6667, 0.2214], ["Si", 0.8333, 0.1667, 0.2214], ["C", 0.1667, 0.6667, 0.2353], ["C", 0.3333, 0.0, 0.2353], ["C", 0.1667, 0.1667, 0.2353], ["C", 0.3333, 0.5, 0.2353], ["C", 0.5, 0.8333, 0.2353], ["C", 0.5, 0.3333, 0.2353], ["C", 0.6667, 0.6667, 0.2353], ["C", 0.8333, 0.0, 0.2353], ["C", 0.6667, 0.1667, 0.2353], ["C", 0.8333, 0.5, 0.2353], ["C", 0.0, 0.8333, 0.2353], ["C", 0.0, 0.3333, 0.2353], ["H", 0.1667, 0.6667, 0.2588], ["H", 0.3333, 0.0, 0.2588], ["H", 0.1667, 0.1667, 0.2588], ["H", 0.3333, 0.5, 0.2588], ["H", 0.5, 0.8333, 0.2588], ["H", 0.5, 0.3333, 0.2588], ["H", 0.6667, 0.6667, 0.2588], ["H", 0.8333, 0.0, 0.2588], ["H", 0.6667, 0.1667, 0.2588], ["H", 0.8333, 0.5, 0.2588], ["H", 0.0, 0.8333, 0.2588], ["H", 0.0, 0.3333, 0.2588], ["Nd", 0.8192, 0.1194, 0.8646], ["Sc", 0.6487, 0.8741, 0.7293], ["O", 0.0784, 0.644, 0.8706], ["O", 0.1491, 0.8422, 0.6358], ["O", 0.4976, 0.9488, 0.8345], ["Nd", 0.1923, 0.6558, 0.7433], ["O", 0.5478, 0.6173, 0.9142], ["O", 0.1786, 0.8397, 0.9608], ["O", 0.0371, 0.3345, 0.8413], ["Nd", 0.2468, 0.8138, 0.6736], ["O", 0.7907, 0.8826, 0.868], ["O", 0.2144, 0.5469, 0.6971], ["O", 0.2295, 0.9074, 0.7391], ["Sc", 0.7342, 0.4458, 0.862], ["Sc", 0.8909, 0.2166, 0.7219], ["O", 0.836, 0.6699, 0.6401], ["O", 0.1124, 0.1709, 0.7842], ["O", 0.4816, 0.6208, 0.7353], ["O", 0.0103, 0.3741, 0.7487], ["O", 0.6627, 0.473, 0.6914], ["O", 0.7631, 0.496, 0.9068], ["O", 0.6725, 0.8351, 0.6404], ["O", 0.6638, 0.3285, 0.6407], ["Nd", 0.941, 0.3688, 0.7968], ["O", 0.3857, 0.7995, 0.7807], ["O", 0.8454, 0.1766, 0.9611], ["O", 0.9981, 0.484, 0.9627], ["O", 0.9986, 0.509, 0.6398], ["Sc", 0.5767, 0.9914, 0.7942], ["Nd", 0.4393, 0.1215, 0.8567], ["Sc", 0.4581, 0.0369, 0.7296], ["Sc", 0.0279, 0.3046, 0.9343], ["O", 0.5174, 0.0238, 0.9637], ["Nd", 0.0107, 0.6432, 0.9266], ["O", 0.0046, 0.6669, 0.699], ["Sc", 0.1106, 0.4769, 0.8758], ["O", 0.8675, 0.3421, 0.6893], ["O", 0.1627, 0.3294, 0.639], ["Nd", 0.963, 0.827, 0.728], ["O", 0.5005, 0.4905, 0.6394], ["Nd", 0.2673, 0.3637, 0.821], ["O", 0.0203, 0.1455, 0.9077], ["Nd", 0.6588, 0.1127, 0.6685], ["O", 0.5328, 0.398, 0.8637], ["O", 0.8811, 0.0196, 0.7392], ["Nd", 0.99, 0.8488, 0.8595], ["O", 0.6504, 0.83, 0.9637], ["Nd", 0.2365, 0.3489, 0.7356], ["O", 0.0446, 0.6352, 0.7903], ["Nd", 0.2591, 0.7375, 0.8269], ["Sc", 0.4742, 0.6552, 0.7789], ["O", 0.8518, 0.183, 0.6382], ["O", 0.5095, 0.122, 0.7739], ["O", 0.797, 0.1123, 0.8058], ["O", 0.1908, 0.3454, 0.9639], ["Nd", 0.6863, 0.23, 0.9257], ["Sc", 0.6058, 0.5223, 0.7287], ["Sc", 0.6575, 0.5345, 0.9391], ["Sc", 0.3632, 0.5275, 0.9415], ["O", 0.3241, 0.6694, 0.6396], ["O", 0.0513, 0.2339, 0.6954], ["Nd", 0.5751, 0.6406, 0.8609], ["Sc", 0.8493, 0.5147, 0.6715], ["O", 0.8031, 0.6448, 0.8416], ["O", 0.2061, 0.495, 0.9141], ["O", 0.3208, 0.1723, 0.6395], ["O", 0.4472, 0.8494, 0.7097], ["O", 0.383, 0.0338, 0.9044], ["O", 0.0058, 0.0065, 0.9638], ["Sc", 0.0608, 0.3963, 0.6683], ["O", 0.3802, 0.223, 0.8136], ["O", 0.765, 0.5983, 0.7568], ["O", 0.6653, 0.3634, 0.9637], ["O", 0.2558, 0.504, 0.7818], ["O", 0.6752, 0.0807, 0.7242], ["O", 0.954, 0.8636, 0.79], ["Sc", 0.8891, 0.011, 0.7823], ["O", 0.5188, 0.5389, 0.807], ["Sc", 0.8508, 0.8437, 0.6617], ["O", 0.3417, 0.6739, 0.9643], ["Nd", 0.4337, 0.8665, 0.928], ["O", 0.7254, 0.7757, 0.7008], ["O", 0.4951, 0.49, 0.9669], ["Sc", 0.4888, 0.3151, 0.668], ["O", 0.9239, 0.3448, 0.9016], ["O", 0.3487, 0.179, 0.9654], ["O", 0.2121, 0.9311, 0.8335], ["O", 0.748, 0.4138, 0.8085], ["Nd", 0.4519, 0.6196, 0.6747], ["Nd", 0.1978, 0.0684, 0.9298], ["O", 0.4553, 0.3502, 0.7516], ["Sc", 0.1476, 0.1548, 0.6662], ["O", 0.3184, 0.5757, 0.852], ["Nd", 0.2219, 0.0197, 0.786], ["O", 0.9939, 0.0125, 0.6363], ["O", 0.0421, 0.9597, 0.6875], ["O", 0.347, 0.3497, 0.691], ["O", 0.6564, 0.8618, 0.7747], ["O", 0.8328, 0.6727, 0.9622], ["O", 0.6823, 0.2383, 0.8673], ["Nd", 0.818, 0.9172, 0.9269], ["O", 0.6624, 0.0078, 0.9077], ["Sc", 0.8563, 0.6391, 0.7969], ["Sc", 0.5504, 0.3392, 0.7886], ["O", 0.4653, 0.1365, 0.6929], ["O", 0.4706, 0.9799, 0.6382], ["O", 0.0014, 0.8464, 0.9087]]}, "structure_after_r2scan": {"lattice_angstrom": [[9.228, 5.328, 0.0], [-9.228, 5.328, 0.0], [0.0, 0.0, 45.485]], "sites_fractional": [["Si", 0.0017, 0.5015, 0.6037], ["Si", 0.1616, 0.8362, 0.6016], ["Si", 0.9945, 0.9977, 0.5999], ["Si", 0.1656, 0.3293, 0.6028], ["Si", 0.3306, 0.6636, 0.6028], ["Si", 0.3297, 0.1642, 0.6032], ["Si", 0.4996, 0.4967, 0.6035], ["Si", 0.6637, 0.831, 0.6036], ["Si", 0.49, 0.9905, 0.603], ["Si", 0.6649, 0.3288, 0.6039], ["Si", 0.8319, 0.6629, 0.6034], ["Si", 0.8361, 0.1669, 0.6033], ["C", 0.1656, 0.6676, 0.5893], ["C", 0.3308, 0.0001, 0.5885], ["C", 0.1648, 0.1642, 0.5884], ["C", 0.3325, 0.4972, 0.5896], ["C", 0.4973, 0.8289, 0.5891], ["C", 0.4992, 0.3304, 0.5897], ["C", 0.6656, 0.6645, 0.5898], ["C", 0.8283, 0.9982, 0.5883], ["C", 0.6635, 0.1617, 0.5904], ["C", 0.8321, 0.4965, 0.5901], ["C", 0.9937, 0.8299, 0.5878], ["C", 0.0013, 0.3348, 0.5893], ["Si", 0.1665, 0.6666, 0.5475], ["Si", 0.3331, 0.0005, 0.5472], ["Si", 0.1667, 0.1664, 0.547], ["Si", 0.3332, 0.4995, 0.5476], ["Si", 0.4997, 0.8324, 0.5474], ["Si", 0.4999, 0.3325, 0.5477], ["Si", 0.6666, 0.6665, 0.5477], ["Si", 0.8316, 0.9994, 0.5471], ["Si", 0.6658, 0.1655, 0.548], ["Si", 0.8331, 0.4993, 0.5477], ["Si", 0.9984, 0.8322, 0.5468], ["Si", 0.0004, 0.3339, 0.5475], ["C", 0.1667, 0.5, 0.5334], ["C", 0.3333, 0.8333, 0.5334], ["C", 0.1667, 1.0, 0.5334], ["C", 0.3333, 0.3333, 0.5334], ["C", 0.5, 0.6667, 0.5334], ["C", 0.5, 0.1667, 0.5334], ["C", 0.6667, 0.5, 0.5334], ["C", 0.8333, 0.8333, 0.5334], ["C", 0.6667, 1.0, 0.5334], ["C", 0.8333, 0.3333, 0.5334], ["C", 0.0, 0.6667, 0.5334], ["C", 0.0, 0.1667, 0.5334], ["Si", 0.1667, 0.5, 0.4918], ["Si", 0.3333, 0.8333, 0.4918], ["Si", 0.1667, 1.0, 0.4918], ["Si", 0.3333, 0.3333, 0.4918], ["Si", 0.5, 0.6667, 0.4918], ["Si", 0.5, 0.1667, 0.4918], ["Si", 0.6667, 0.5, 0.4918], ["Si", 0.8333, 0.8333, 0.4918], ["Si", 0.6667, 1.0, 0.4918], ["Si", 0.8333, 0.3333, 0.4918], ["Si", 0.0, 0.6667, 0.4918], ["Si", 0.0, 0.1667, 0.4918], ["C", 0.1667, 0.6667, 0.4779], ["C", 0.3333, 0.0, 0.4779], ["C", 0.1667, 0.1667, 0.4779], ["C", 0.3333, 0.5, 0.4779], ["C", 0.5, 0.8333, 0.4779], ["C", 0.5, 0.3333, 0.4779], ["C", 0.6667, 0.6667, 0.4779], ["C", 0.8333, 0.0, 0.4779], ["C", 0.6667, 0.1667, 0.4779], ["C", 0.8333, 0.5, 0.4779], ["C", 0.0, 0.8333, 0.4779], ["C", 0.0, 0.3333, 0.4779], ["Si", 0.1667, 0.6667, 0.4364], ["Si", 0.3333, 0.0, 0.4364], ["Si", 0.1667, 0.1667, 0.4364], ["Si", 0.3333, 0.5, 0.4364], ["Si", 0.5, 0.8333, 0.4364], ["Si", 0.5, 0.3333, 0.4364], ["Si", 0.6667, 0.6667, 0.4364], ["Si", 0.8333, 0.0, 0.4364], ["Si", 0.6667, 0.1667, 0.4364], ["Si", 0.8333, 0.5, 0.4364], ["Si", 0.0, 0.8333, 0.4364], ["Si", 0.0, 0.3333, 0.4364], ["C", 1.0, 0.5, 0.4227], ["C", 0.1667, 0.8333, 0.4227], ["C", 0.0, 0.0, 0.4227], ["C", 0.1667, 0.3333, 0.4227], ["C", 0.3333, 0.6667, 0.4227], ["C", 0.3333, 0.1667, 0.4227], ["C", 0.5, 0.5, 0.4227], ["C", 0.6667, 0.8333, 0.4227], ["C", 0.5, 1.0, 0.4227], ["C", 0.6667, 0.3333, 0.4227], ["C", 0.8333, 0.6667, 0.4227], ["C", 0.8333, 0.1667, 0.4227], ["Si", 1.0, 0.5, 0.3811], ["Si", 0.1667, 0.8333, 0.3811], ["Si", 0.0, 0.0, 0.3811], ["Si", 0.1667, 0.3333, 0.3811], ["Si", 0.3333, 0.6667, 0.3811], ["Si", 0.3333, 0.1667, 0.3811], ["Si", 0.5, 0.5, 0.3811], ["Si", 0.6667, 0.8333, 0.3811], ["Si", 0.5, 1.0, 0.3811], ["Si", 0.6667, 0.3333, 0.3811], ["Si", 0.8333, 0.6667, 0.3811], ["Si", 0.8333, 0.1667, 0.3811], ["C", 0.1667, 0.6667, 0.3672], ["C", 0.3333, 0.0, 0.3672], ["C", 0.1667, 0.1667, 0.3672], ["C", 0.3333, 0.5, 0.3672], ["C", 0.5, 0.8333, 0.3672], ["C", 0.5, 0.3333, 0.3672], ["C", 0.6667, 0.6667, 0.3672], ["C", 0.8333, 0.0, 0.3672], ["C", 0.6667, 0.1667, 0.3672], ["C", 0.8333, 0.5, 0.3672], ["C", 0.0, 0.8333, 0.3672], ["C", 0.0, 0.3333, 0.3672], ["H", 0.1667, 0.6667, 0.3437], ["H", 0.3333, 0.0, 0.3437], ["H", 0.1667, 0.1667, 0.3437], ["H", 0.3333, 0.5, 0.3437], ["H", 0.5, 0.8333, 0.3437], ["H", 0.5, 0.3333, 0.3437], ["H", 0.6667, 0.6667, 0.3437], ["H", 0.8333, 0.0, 0.3437], ["H", 0.6667, 0.1667, 0.3437], ["H", 0.8333, 0.5, 0.3437], ["H", 0.0, 0.8333, 0.3437], ["H", 0.0, 0.3333, 0.3437], ["Si", 0.9999, 0.4971, 0.9988], ["Si", 0.1691, 0.834, 0.9976], ["Si", 0.0002, 0.0012, 0.9992], ["Si", 0.1717, 0.335, 0.0007], ["Si", 0.335, 0.6696, 0.0001], ["Si", 0.3358, 0.1697, 0.9998], ["Si", 0.5014, 0.4991, 0.0029], ["Si", 0.6637, 0.8345, 0.9989], ["Si", 0.5049, 0.0077, 0.9996], ["Si", 0.6667, 0.338, 0.9999], ["Si", 0.8347, 0.6689, 0.9989], ["Si", 0.8383, 0.1694, 0.9982], ["C", 0.1666, 0.6669, 0.0124], ["C", 0.3345, 0.0007, 0.0127], ["C", 0.1674, 0.1669, 0.0137], ["C", 0.3356, 0.5034, 0.0143], ["C", 0.5, 0.8372, 0.0134], ["C", 0.501, 0.3332, 0.0151], ["C", 0.6689, 0.6696, 0.0135], ["C", 0.8329, 0.0008, 0.0126], ["C", 0.6722, 0.1723, 0.0128], ["C", 0.8356, 0.5028, 0.013], ["C", 0.0023, 0.8345, 0.0123], ["C", 0.003, 0.3336, 0.0133], ["Si", 0.1665, 0.6669, 0.0547], ["Si", 0.3331, 0.9995, 0.0547], ["Si", 0.1664, 0.1663, 0.0552], ["Si", 0.3333, 0.5006, 0.0557], ["Si", 0.4999, 0.8341, 0.0551], ["Si", 0.5001, 0.3327, 0.0559], ["Si", 0.6677, 0.6677, 0.0552], ["Si", 0.8331, 0.0003, 0.0547], ["Si", 0.668, 0.1678, 0.0549], ["Si", 0.8338, 0.5006, 0.0549], ["Si", 0.0005, 0.8333, 0.0546], ["Si", 0.0001, 0.3329, 0.055], ["C", 0.1667, 0.5, 0.0691], ["C", 0.3333, 0.8333, 0.0691], ["C", 0.1667, 1.0, 0.0691], ["C", 0.3333, 0.3333, 0.0691], ["C", 0.5, 0.6667, 0.0691], ["C", 0.5, 0.1667, 0.0691], ["C", 0.6667, 0.5, 0.0691], ["C", 0.8333, 0.8333, 0.0691], ["C", 0.6667, 1.0, 0.0691], ["C", 0.8333, 0.3333, 0.0691], ["C", 0.0, 0.6667, 0.0691], ["C", 0.0, 0.1667, 0.0691], ["Si", 0.1667, 0.5, 0.1107], ["Si", 0.3333, 0.8333, 0.1107], ["Si", 0.1667, 1.0, 0.1107], ["Si", 0.3333, 0.3333, 0.1107], ["Si", 0.5, 0.6667, 0.1107], ["Si", 0.5, 0.1667, 0.1107], ["Si", 0.6667, 0.5, 0.1107], ["Si", 0.8333, 0.8333, 0.1107], ["Si", 0.6667, 1.0, 0.1107], ["Si", 0.8333, 0.3333, 0.1107], ["Si", 0.0, 0.6667, 0.1107], ["Si", 0.0, 0.1667, 0.1107], ["C", 0.1667, 0.6667, 0.1246], ["C", 0.3333, 0.0, 0.1246], ["C", 0.1667, 0.1667, 0.1246], ["C", 0.3333, 0.5, 0.1246], ["C", 0.5, 0.8333, 0.1246], ["C", 0.5, 0.3333, 0.1246], ["C", 0.6667, 0.6667, 0.1246], ["C", 0.8333, 0.0, 0.1246], ["C", 0.6667, 0.1667, 0.1246], ["C", 0.8333, 0.5, 0.1246], ["C", 0.0, 0.8333, 0.1246], ["C", 0.0, 0.3333, 0.1246], ["Si", 0.1667, 0.6667, 0.1661], ["Si", 0.3333, 0.0, 0.1661], ["Si", 0.1667, 0.1667, 0.1661], ["Si", 0.3333, 0.5, 0.1661], ["Si", 0.5, 0.8333, 0.1661], ["Si", 0.5, 0.3333, 0.1661], ["Si", 0.6667, 0.6667, 0.1661], ["Si", 0.8333, 0.0, 0.1661], ["Si", 0.6667, 0.1667, 0.1661], ["Si", 0.8333, 0.5, 0.1661], ["Si", 0.0, 0.8333, 0.1661], ["Si", 0.0, 0.3333, 0.1661], ["C", 1.0, 0.5, 0.1798], ["C", 0.1667, 0.8333, 0.1798], ["C", 0.0, 0.0, 0.1798], ["C", 0.1667, 0.3333, 0.1798], ["C", 0.3333, 0.6667, 0.1798], ["C", 0.3333, 0.1667, 0.1798], ["C", 0.5, 0.5, 0.1798], ["C", 0.6667, 0.8333, 0.1798], ["C", 0.5, 1.0, 0.1798], ["C", 0.6667, 0.3333, 0.1798], ["C", 0.8333, 0.6667, 0.1798], ["C", 0.8333, 0.1667, 0.1798], ["Si", 1.0, 0.5, 0.2214], ["Si", 0.1667, 0.8333, 0.2214], ["Si", 0.0, 0.0, 0.2214], ["Si", 0.1667, 0.3333, 0.2214], ["Si", 0.3333, 0.6667, 0.2214], ["Si", 0.3333, 0.1667, 0.2214], ["Si", 0.5, 0.5, 0.2214], ["Si", 0.6667, 0.8333, 0.2214], ["Si", 0.5, 1.0, 0.2214], ["Si", 0.6667, 0.3333, 0.2214], ["Si", 0.8333, 0.6667, 0.2214], ["Si", 0.8333, 0.1667, 0.2214], ["C", 0.1667, 0.6667, 0.2353], ["C", 0.3333, 0.0, 0.2353], ["C", 0.1667, 0.1667, 0.2353], ["C", 0.3333, 0.5, 0.2353], ["C", 0.5, 0.8333, 0.2353], ["C", 0.5, 0.3333, 0.2353], ["C", 0.6667, 0.6667, 0.2353], ["C", 0.8333, 0.0, 0.2353], ["C", 0.6667, 0.1667, 0.2353], ["C", 0.8333, 0.5, 0.2353], ["C", 0.0, 0.8333, 0.2353], ["C", 0.0, 0.3333, 0.2353], ["H", 0.1667, 0.6667, 0.2588], ["H", 0.3333, 0.0, 0.2588], ["H", 0.1667, 0.1667, 0.2588], ["H", 0.3333, 0.5, 0.2588], ["H", 0.5, 0.8333, 0.2588], ["H", 0.5, 0.3333, 0.2588], ["H", 0.6667, 0.6667, 0.2588], ["H", 0.8333, 0.0, 0.2588], ["H", 0.6667, 0.1667, 0.2588], ["H", 0.8333, 0.5, 0.2588], ["H", 0.0, 0.8333, 0.2588], ["H", 0.0, 0.3333, 0.2588], ["Nd", 0.8223, 0.1068, 0.8652], ["Sc", 0.6461, 0.8572, 0.7296], ["O", 0.0768, 0.6259, 0.872], ["O", 0.1504, 0.8494, 0.6366], ["O", 0.4821, 0.939, 0.8345], ["Nd", 0.1965, 0.6584, 0.7431], ["O", 0.5572, 0.6138, 0.9139], ["O", 0.17, 0.8307, 0.9606], ["O", 0.0409, 0.3171, 0.8404], ["Nd", 0.2355, 0.7715, 0.6698], ["O", 0.7842, 0.8637, 0.8664], ["O", 0.212, 0.5293, 0.6974], ["O", 0.2108, 0.8985, 0.743], ["Sc", 0.7318, 0.4259, 0.8648], ["Sc", 0.8881, 0.1909, 0.7202], ["O", 0.8361, 0.6614, 0.6403], ["O", 0.1056, 0.1552, 0.7852], ["O", 0.4779, 0.6212, 0.7358], ["O", 0.9979, 0.3392, 0.7487], ["O", 0.6754, 0.4618, 0.6927], ["O", 0.7695, 0.4741, 0.9085], ["O", 0.6663, 0.8265, 0.6403], ["O", 0.6649, 0.3255, 0.6409], ["Nd", 0.9443, 0.3539, 0.7961], ["O", 0.3767, 0.7834, 0.7825], ["O", 0.8511, 0.178, 0.9613], ["O", 0.9941, 0.4839, 0.963], ["O", 0.0094, 0.5097, 0.6407], ["Sc", 0.5694, 0.9778, 0.7951], ["Nd", 0.4344, 0.1082, 0.8582], ["Sc", 0.4403, 0.0214, 0.728], ["Sc", 0.0343, 0.2733, 0.9327], ["O", 0.5215, 0.0275, 0.9634], ["Nd", 0.0116, 0.63, 0.9263], ["O", 0.0164, 0.6574, 0.7006], ["Sc", 0.1154, 0.4602, 0.8749], ["O", 0.8688, 0.3277, 0.6894], ["O", 0.1627, 0.3161, 0.6392], ["Nd", 0.9594, 0.8102, 0.7286], ["O", 0.5014, 0.4891, 0.6396], ["Nd", 0.2694, 0.3563, 0.818], ["O", 0.0217, 0.114, 0.9069], ["Nd", 0.6526, 0.1183, 0.6676], ["O", 0.532, 0.3803, 0.866], ["O", 0.8701, 0.9931, 0.7392], ["Nd", 0.9779, 0.8204, 0.86], ["O", 0.6495, 0.8319, 0.9631], ["Nd", 0.2374, 0.3557, 0.7344], ["O", 0.0439, 0.6194, 0.7915], ["Nd", 0.2526, 0.7291, 0.8283], ["Sc", 0.4688, 0.6472, 0.7796], ["O", 0.8506, 0.1778, 0.639], ["O", 0.5029, 0.1023, 0.7718], ["O", 0.7922, 0.0998, 0.8066], ["O", 0.1899, 0.3459, 0.9645], ["Nd", 0.7063, 0.2243, 0.9279], ["Sc", 0.5939, 0.5097, 0.7272], ["Sc", 0.6565, 0.5168, 0.9394], ["Sc", 0.3632, 0.5189, 0.9416], ["O", 0.3245, 0.6576, 0.6392], ["O", 0.0617, 0.2205, 0.6956], ["Nd", 0.5714, 0.621, 0.8605], ["Sc", 0.8561, 0.5065, 0.6726], ["O", 0.7982, 0.6157, 0.841], ["O", 0.2091, 0.4648, 0.9124], ["O", 0.3226, 0.1714, 0.6399], ["O", 0.4025, 0.8278, 0.7122], ["O", 0.3692, 0.0056, 0.9039], ["O", 0.9985, 0.0011, 0.9631], ["Sc", 0.058, 0.377, 0.668], ["O", 0.3804, 0.21, 0.8146], ["O", 0.7628, 0.6005, 0.7549], ["O", 0.6621, 0.3518, 0.9637], ["O", 0.2492, 0.4881, 0.7797], ["O", 0.6654, 0.0519, 0.718], ["O", 0.9496, 0.8485, 0.7901], ["Sc", 0.883, 0.9953, 0.783], ["O", 0.511, 0.5425, 0.8102], ["Sc", 0.8391, 0.8285, 0.6616], ["O", 0.3406, 0.6693, 0.9632], ["Nd", 0.4529, 0.8662, 0.9295], ["O", 0.706, 0.7521, 0.6995], ["O", 0.4986, 0.4893, 0.9669], ["Sc", 0.4944, 0.32, 0.6678], ["O", 0.9274, 0.3178, 0.9009], ["O", 0.3387, 0.175, 0.9644], ["O", 0.1995, 0.9185, 0.8356], ["O", 0.7476, 0.3926, 0.8023], ["Nd", 0.4543, 0.615, 0.6748], ["Nd", 0.1889, 0.0308, 0.9313], ["O", 0.4473, 0.3475, 0.7541], ["Sc", 0.1354, 0.1243, 0.6642], ["O", 0.3165, 0.5671, 0.851], ["Nd", 0.2078, 0.0057, 0.7885], ["O", 0.9836, 0.9986, 0.6359], ["O", 0.0215, 0.94, 0.6875], ["O", 0.3904, 0.3874, 0.695], ["O", 0.6499, 0.8532, 0.7752], ["O", 0.827, 0.6651, 0.9617], ["O", 0.6799, 0.2189, 0.8671], ["Nd", 0.8136, 0.8909, 0.9263], ["O", 0.6754, 0.0002, 0.9082], ["Sc", 0.8508, 0.6175, 0.7955], ["Sc", 0.5436, 0.303, 0.7862], ["O", 0.4637, 0.1389, 0.6934], ["O", 0.4686, 0.9692, 0.6386], ["O", 0.986, 0.8193, 0.9088]]}, "definitions": "The barrier for holes is the channel's valence edge less the insulator's, and that for electrons is the insulator's conduction edge less the channel's. By our own rule, the glass's valence edge passes over one filled level for every 20 anions, which in oxides usually puts it 0.2 to 0.7 eV under the highest, and with nitrogen can put it further. Its conduction edge passes over up to as many empty levels that are spread over fewer than ten atoms.", "run_times": ["r²SCAN and HSE06 on the channel's crystal in our DFT code (8 atoms): 8 s on 16 vCPUs (Intel Xeon).", "melt, quench and vibrations of the glass with PET-MAD, 6 runs (100 atoms): 2,525 to 7,124 s each on 4 vCPUs (AMD EPYC).", "r²SCAN relaxation of the glass in our DFT code, 6 runs (100 atoms): 123 to 867 s each on 16 vCPUs (AMD EPYC, Intel Xeon).", "levels of the glass in our DFT code, once with HSE06 and twice with dielectric-dependent PBE0, 6 runs (100 atoms): 252 to 1,923 s each on 16 vCPUs (AMD EPYC).", "melt and quench of the insulator on the channel with PET-MAD, 10 runs (275 atoms): 796 to 2,896 s each on 16 vCPUs (AMD EPYC, Intel Xeon).", "r²SCAN relaxation of the stack in our DFT code, 10 runs (371 atoms): 306 to 599 s each on 16 vCPUs (Intel Xeon)."]}